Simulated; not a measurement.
{"formula": "GaSnGe2", "space_group": "I-42d", "property": "band gap", "method": {"name": "HSE06, without phonons or spin–orbit coupling", "program": "dft", "known_error": "In our tests HSE06 closed several narrow gaps, of up to 0.3 eV, and an optical one of 0.75 eV. A zero can also be false where the real crystal has a lower symmetry."}, "notes": ["The remaining notes are on the crystal's structure and ground state.", "r²SCAN puts grey tin, the reference for Sn, about 0.1 eV per atom too far below white tin, the metal (against the real difference in Mehl et al., arXiv:2010.07168). So a metal's formation energy can be about 0.1 eV too high for each Sn atom, as our fit to measured intermetallics also finds, with a wide scatter. That changes its energy above the hull only where elemental Sn is a competing phase."], "values": {"band_gap_eV": 0.0, "band_gap_with_spin_orbit_eV": null}, "structure": {"cell": {"a": 5.91, "c": 11.824}, "sites": [["Ga", "4a", 0, 0, 0], ["Sn", "4b", 0, 0, 0.5], ["Ge", "8d", 0.2239, 0.25, 0.125]], "relaxed_in": "r²SCAN", "starting_structure": "a calculated one from the Alexandria database"}, "ground_state": {"method": "r²SCAN", "program": "dft", "energy_above_hull_meV_per_atom": 91, "band_gap_eV": 0.0, "band_gap_with_spin_orbit_eV": 0.0, "magnetic_order": "none"}, "notes_on_the_results": {"notes": ["HSE06 with spin–orbit coupling wasn't run, since so plain a metal would have no gap with it either."]}, "run_times": {"this_property": ["HSE06 single point with band energies (8 atoms, 75 k-points, bands at 7 k-points): 35 s on 16 vCPUs (AMD EPYC)."]}}